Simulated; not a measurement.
{"formula": "Sc3HfIn4", "space_group": "Pmma", "property": "orbital make-up of the electronic states", "method": {"name": "r²SCAN, with Löwdin's projections of the states", "program": "our DFT code", "known_error": "In our tests on 61 crystals, our DFT code and VASP agreed within 0.05 eV on a centre and 1 point on a share nine times in ten, but another choice of orbitals often changes a share by 10 to 60% of itself, and typically moves a centre by 0.1 eV, or by 0.3 for an early metal's d and 0.7 for a metal's p."}, "notes": ["Our DFT code projects the states on free atoms' orbitals, made orthogonal by Löwdin's method, and our own script averages over energy, so counts and shares are approximate.", "A shell's centre is the mean energy of the middle 80% of its filled states, over all its element's atoms, and its marks are the means around their 10% and 90% points. Its count includes its share of the bonds, so a formally empty shell has one too.", "Energies are from the Fermi level, and states are counted down to −17 eV. A shell may have gaps between its marks, so its centre is a mean and needn't be a level. Weight in a distant band can pull a mark far out, and the centre too.", "Densities of states are of both spins, and are converged to about 5%, except beside narrow peaks and in dips. Those at the Fermi level are averaged over about 0.1 eV, so beside a steep edge they take in its tail.", "The rest of the states lies in shells that aren't named, such as most elements' outer s, or in no orbital, as between the atoms. Most metals' empty p shells aren't projected on, so their neighbours' counts and shares take in part of that weight.", "The d shell of Sc is wide enough to take in part of the neighbours' states, so its weight in the filled states and at the Fermi level can be too high.", "These states are calculated without spin–orbit coupling, which would split Hf 5d and In 5p.", "The remaining notes are on the crystal's structure and ground state.", "r²SCAN can give a metal moments that are too large, or that the real one lacks, and can choose the wrong order."], "caution": "The crystal's structure or ground state is in some doubt; see the notes after the results.", "structure": {"cell": {"a": 10.259, "b": 6.4, "c": 5.381}, "sites": [["Sc", "2a", 0, 0, 0], ["Sc", "2e", 0.25, 0, 0.343], ["Sc", "2f", 0.25, 0.5, 0.3434], ["Hf", "2b", 0, 0.5, 0], ["In", "4h", 0, 0.251, 0.5], ["In", "4k", 0.25, 0.2513, 0.8485]], "relaxed_in": "r²SCAN", "starting_structure": "a calculated one from the Alexandria database"}, "values": {"filled_shells": {"Sc 3d": {"electrons_per_atom": 1.9, "centre_eV": -1.48, "lower_mark_eV": -4.7, "upper_mark_eV": -0.2}, "Hf 5d": {"electrons_per_atom": 3.1, "centre_eV": -1.85, "lower_mark_eV": -5.2, "upper_mark_eV": -0.4}, "In 5s": {"electrons_per_atom": 1.1, "centre_eV": -6.1, "lower_mark_eV": -8.3, "upper_mark_eV": -2.9}, "In 5p": {"electrons_per_atom": 2.4, "centre_eV": -2.78, "lower_mark_eV": -6.6, "upper_mark_eV": -0.8}}, "states_at_the_fermi_level_per_eV_per_atom": 0.52, "mean_states_per_eV_per_atom_in_ranges_from_the_fermi_level": {"−1.5 to 0 eV": 0.63, "−0.3 to 0 eV": 0.56, "0 to 0.3 eV": 0.45, "0 to 1.5 eV": 0.73}, "shares_at_the_fermi_level_percent": {"Sc 3d": 57, "Hf 5d": 18, "In 5p": 17, "In 5s": 2, "the rest": 6}, "states_at_the_fermi_level_per_eV_per_atom_of_its_element": {"Sc 3d": 0.8, "Hf 5d": 0.77, "In 5s": 0.019, "In 5p": 0.17}}, "ground_state": {"method": "r²SCAN", "program": "our DFT code", "energy_above_hull_meV_per_atom": 43, "magnetic_order": "ferromagnetic", "kind_of_order_is_decided_in_this_method": false}, "notes_on_the_results": {"notes": ["Within 1.5 eV of the Fermi level the density of states, per eV and atom and averaged over about 0.1 eV, is highest (0.99) at +1.35 eV. Within 1.5 eV of the Fermi level it is lowest (0.43) at +0.15 eV.", "The remaining notes are on the crystal's structure and ground state.", "The magnetic order is undecided, since the lowest states are too close to rank with confidence."]}, "run_times": {"this_property": ["Our DFT code, r²SCAN single point with density of states (16 atoms, 168 k-points, 924-point k-mesh for the density of states, spin-polarised): 2.8 min on 16 vCPUs (Intel Xeon)."]}}